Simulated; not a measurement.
{"formula": "GaOF", "space_group": "P2_1/c", "property": "relaxed structure and formation energy", "method": {"name": "r²SCAN", "program": "dft", "known_error": "On oxides and halides in our tests, it missed measured formation enthalpies by 0.07 eV per atom and volumes by 1% on average. Its competing phases and elements may have used any of our builds. Put on one zero, their energies agreed within 0.13 meV per atom in nine of ten, but about one magnetic run in fifty ended in another state."}, "notes": ["The hull is built from a list of measured and predicted phases of these elements, in the same method. Most of those were relaxed by a learned potential and then loosely by DFT, which in a few left the potential's cell as it was.", "The formation energy is relative to α-Ga, O₂ molecules and F₂ molecules.", "The gap in r²SCAN is typically 20 to 30% too narrow, by our tests."], "caution": "Some of these results are doubtful; see the notes after them.", "structure": {"cell": {"a": 4.939, "b": 4.736, "c": 6.159, "beta": 101.65}, "sites": [["Ga", "4e", 0.2074, 0.0952, 0.1847], ["O", "4e", 0.0862, 0.182, 0.8866], ["F", "4e", 0.4516, 0.8151, 0.3196]], "relaxed_in": "r²SCAN", "before_relaxation": {"source": "a calculated one from the Open Quantum Materials Database", "space_group": "P2_1/c", "cell": {"a": 4.859, "b": 4.661, "c": 5.608, "beta": 94.92}, "sites": [["Ga", "4e", 0.2104, 0.0386, 0.1894], ["O", "4e", 0.0699, 0.2288, 0.9092], ["F", "4e", 0.4347, 0.7442, 0.3521]]}}, "values": {"formation_energy_eV_per_atom": -2.41, "energy_above_hull_meV_per_atom": 40, "cohesive_energy_eV_per_atom": 4.6, "band_gap_eV": 3.73, "gap_is_direct": false, "least_direct_gap_eV": 3.82, "density_g_per_cm3": 4.93, "volume_Å3_per_atom": 11.76, "magnetic_order": "none", "dimensions_of_bonding": 3, "is_polar": false, "nearest_neighbours_Å": {"Ga–O": 1.82, "Ga–F": 1.87}, "neighbours": {"Ga": "3 O (1 at 1.82, 1 at 1.86 and 1 at 1.94 Å) and 2 F at 1.87 and 1.98 Å", "O": "3 Ga (1 at 1.82, 1 at 1.86 and 1 at 1.94 Å)", "F": "2 Ga at 1.87 and 1.98 Å (147° apart)"}, "shortest_distances_of_other_pairs_Å": {"Ga–Ga": 2.88}, "lowest_mixture_of_other_formulas": [{"formula": "Ga2O3", "space_group": "C2/m", "share_of_atoms": 0.556, "formation_energy_eV_per_atom": -2.087, "structure_is_from": "the Materials Project"}, {"formula": "GaF3", "space_group": "R-3c", "share_of_atoms": 0.444, "formation_energy_eV_per_atom": -2.903, "structure_is_from": "the Materials Project"}], "energy_above_that_mixture_meV_per_atom": 40}, "notes_on_the_results": {"notes": ["DFT reaches this structure both by itself and after a learned potential has taken the relaxation's first steps. No distortion of lower symmetry was looked for, except any that an order of spins or orbitals brings, so the crystal may be unstable against one.", "The crystal's relaxation moved far from the starting structure.", "Through its 3 O and 2 F, Ga shares an edge with 1 Ga, and corners with 6 Ga (Ga–O/F–Ga 125 to 147°).", "Another structure of this formula, one from OQMD in space group P4_12_12, lies 26 meV per atom below the crystal. That structure has a formation energy of −2.436 eV per atom and 11.1 Å³ per atom, and is listed with 12 atoms in its primitive cell. On its own mesh of k-points, that structure's gap is 3.8 eV in r²SCAN.", "No moments survive from a start with parallel spins.", "The band gap is indirect, from a point near k = (0.47, 0.1, 0) to Γ. The least direct gap lies at Γ. Here k is in the reciprocal axes of the conventional cell."]}, "run_times": {"relaxation_and_ground_state": ["The learned potential PET-MAD, first guess at the structure, which DFT may not use (12 atoms): 12 s on 4 vCPUs (AMD EPYC).", "r²SCAN single point, 3 runs (12 atoms): from 12 s (60 k-points, spin-polarised) to 19 s (280 k-points) on 4 vCPUs (Intel Xeon), summing to 44 s.", "r²SCAN relaxation, 3 runs (12 atoms): from 11 s (48 k-points, 2 steps) to 23 s (48 k-points, 7 steps) on 4 vCPUs (Intel Xeon), summing to 48 s.", "r²SCAN single point with band energies (12 atoms, 60 k-points, bands at 133 k-points): 7 s on 16 vCPUs (Intel Xeon).", "r²SCAN single point with band energies, 2 runs (12 atoms, 60 k-points): 9 s (bands at 20 k-points) and 9 s (bands at 15 k-points) on 4 vCPUs (Intel Xeon).", "Together these used 10 vCPU-minutes."]}}